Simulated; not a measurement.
{"formula": "Zn2(OH)3Cl", "space_group": "Pnma", "property": "refractive index and optical absorption", "method": {"name": "r²SCAN by independent particles, moved to HSE06's gap, without excitons, local fields, phonons or spin–orbit coupling", "program": "dft", "known_error": "In our tests on 54 crystals with direct gaps over 1.2 eV, it missed the refractive index measured below the gap by 3% on average, while Abbe numbers were about a quarter too high, and absorption near the edge was often only half the measured."}, "notes": ["The remaining notes are on the crystal's structure and ground state.", "The gap in r²SCAN is typically 20 to 30% too narrow, by our tests."], "values": {"refractive_index_at_long_wavelengths": 1.7, "electronic_permittivity": 2.9, "refractive_index_at_589_nm": 1.72, "refractive_index_at_589_nm_by_polarisation": {"along a": 1.73, "along b": 1.72, "along c": 1.72}, "birefringence_at_long_wavelengths": 0.011, "birefringence_at_589_nm": 0.012, "abbe_number": 53, "onset_of_direct_absorption_at_1_per_μm_eV": 6.13, "onset_above_band_gap_eV": 1.36, "onset_of_direct_absorption_at_10_per_μm_eV": 6.71, "direct_absorption_at_589_nm_per_μm": 0, "efficiency_of_an_ideal_solar_cell_0.5_μm_thick_by_direct_absorption_percent": 0.0}, "structure": {"cell": {"a": 6.221, "b": 6.891, "c": 9.203}, "sites": [["Zn", "4a", 0, 0, 0], ["Zn", "4c", 0.2034, 0.25, 0.2442], ["O", "4c", 0.1786, 0.25, 0.0175], ["O", "8d", 0.0516, 0.5565, 0.7844], ["H", "4c", 0.3183, 0.25, 0.9715], ["H", "8d", 0.0658, 0.0546, 0.7211], ["Cl", "4c", 0.1846, 0.25, 0.5398]], "relaxed_in": "r²SCAN", "starting_structure": "a guess, made by putting other elements into another crystal's structure, and relaxing or resizing it with learned potentials"}, "ground_state": {"method": "r²SCAN", "program": "dft", "energy_above_hull_meV_per_atom": 0, "magnetic_order": "none"}, "notes_on_the_results": {"notes": ["Every transition is moved up by 1.33 eV, which makes the least direct gap 4.77 eV, as in HSE06. That is also its band gap.", "The transition across r²SCAN's least direct gap, at Γ, is forbidden or nearly so: its Kane energy 2|p|²/m is under 0.01 eV. The first transition at that point whose mean Kane energy is 1 eV or more lies 1.50 eV higher.", "Direct absorption that is under 1 per μm, but can still matter in a thick piece, begins at the least direct gap of 4.77 eV.", "Some polarisation reaches 1 per μm at 6.01 eV, and at 6.32 eV all of them do, a spread of 0.31 eV. By axis, it is first reached at 6.14 eV along a, 6.32 eV along b and 6.01 eV along c.", "Up to 12 eV, the mean ε₂, smoothed by 0.1 eV, has a peak of 3.8 at 9.8 eV.", "The onsets share the error of HSE06's gap. In our tests on crystals other than halides to which it gave 4 to 6 eV, HSE06 missed 14 measured band gaps by 0.4 eV on average, nearly always too narrow, and 28 edges of absorption by as much, either way."]}, "run_times": {"this_property": ["HSE06 single point with band energies (36 atoms, 18 k-points, bands at 6 k-points): 19 s on 16 vCPUs (Intel Xeon).", "r²SCAN single point with independent-particle optics (36 atoms, 54 k-points, 197 bands, k·p interpolation between the k-points): 2.0 min on 4 vCPUs (Intel Xeon).", "r²SCAN single point with independent-particle optics (36 atoms, 54 k-points, 1 k-point for the optics, 53 empty bands): 47 s on 4 vCPUs (Intel Xeon).", "Together these used 16 vCPU-minutes."]}}